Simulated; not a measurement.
{"formula": "Mg2RhPt", "space_group": "Fm-3m", "property": "surface energy and work function", "of": {"face": "(1 0 0)", "terminations": ["RhPt, with 2 Mg at 1.55 Å beneath it as cut", "2 Mg, with RhPt at 1.55 Å beneath it as cut"]}, "method": {"name": "r²SCAN on a slab", "program": "dft", "known_error": "In our r²SCAN tests, work functions were 0.2 eV too low on average and up to 0.7 (37 faces of 16 crystals), and five elements' mean surface energies within 21% of measurement; compounds' are untested."}, "notes": ["The surface stress is rough: in our test on one face of a metal, it went from 0.8 to 1.9 N/m with the mesh and the thickness.", "The cut breaks 20.7 Mg–Pt (2.69 Å), 20.7 Mg–Rh (2.69 Å), 10.4 Mg–Mg (3.11 Å) and 10.4 Rh–Pt (3.11 Å) bonds per nm², for the two new faces together.", "The slab's two sides differ, so its energy and stress are their means, and any pair of numbers is in the order of the terminations.", "The slab is bare and stoichiometric. A learned potential (PET-OMat) chose its cut and starting positions, from which r²SCAN relaxed it, with its middle held. A reconstruction may have been missed, and no other thickness was tried.", "The values leave out spin–orbit coupling."], "values": {"mean_surface_energy_J_per_m2": 1.98, "work_function_eV": [4.41, 2.79], "mean_tensile_surface_stress_averaged_over_directions_N_per_m": 0.7, "outer_atoms_move_out_from_slab_middle_A": [{"Rh": -0.15, "Pt": -0.18}, {"Mg": -0.07}]}, "structure": {"cell": {"a": 6.21}, "sites": [["Mg", "8c", 0.25, 0.25, 0.25], ["Rh", "4a", 0, 0, 0], ["Pt", "4b", 0.5, 0.5, 0.5]], "relaxed_in": "r²SCAN", "starting_structure": "a calculated one from the Open Quantum Materials Database", "slab": {"atoms": 20, "thickness_A": 15.5, "surface_cell": {"a": 4.39, "b": 4.39, "gamma": 90.0}}}, "ground_state": {"method": "r²SCAN", "program": "dft", "energy_above_hull_meV_per_atom": 0, "magnetic_order": "none"}, "notes_on_the_results": {"notes": ["Another cut of this face gives 2.01 J/m²."]}, "run_times": {"this_property": ["The learned potential PET-OMat, first guess at the structure, which DFT may not use (4 atoms): 10 s on 4 vCPUs (AMD EPYC).", "The learned potential PET-OMat, screening and relaxations of candidate slabs, 3 runs (at most 112 atoms): from 24 s (1 face) to 55 s (8 faces) on 16 vCPUs, summing to 1.7 min.", "r²SCAN relaxation in a fixed cell, 6 runs (cell with vacuum): from 21 s (20 atoms, 81 k-points, 4 steps) to 63 s (40 atoms, 36 k-points, 4 steps) on 16 vCPUs (Intel Xeon), summing to 3.8 min.", "r²SCAN single point, 6 runs: from 22 s (8 atoms, 1,976 k-points) to 97 s (40 atoms, 81 k-points, cell with vacuum) on 16 vCPUs, summing to 5.8 min.", "r²SCAN single point, 5 runs: from 45 s (4 atoms, 3,211 k-points) to 87 s (4 atoms, 3,510 k-points) on 4 vCPUs (Intel Xeon), summing to 5.4 min.", "Together these used 3.4 vCPU-hours.", "These runs were for 6 cuts of its faces together."]}}